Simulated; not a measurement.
{"formula": "Pd4Cu5Sb", "space_group": "P-1", "property": "Bader charges", "method": {"name": "r²SCAN, with Bader's analysis of the density", "program": "our DFT code", "known_error": "In our tests on over 100 crystals, our DFT code's and VASP's mean charges of an element differed by 0.01 e in the median, and by about 0.3 e at most, in perchlorates, where our DFT code's match a calculation with all the electrons."}, "notes": ["Sites are numbered by element in the order of the structure's list, and are given only where an element's atoms differ by 0.05 e or more.", "A Bader charge is not an oxidation state: in a salt it's usually smaller, and in an alloy it also counts how the atoms share the space.", "Our own script averages the atoms' charges, and gives any maximum of the density on a bond between two like atoms of a non-metal or metalloid to those atoms.", "Electrons between the atoms, as in an electride, count as an atom's unless the density has a maximum there.", "The values leave out spin–orbit coupling."], "values": {"mean_charges_e": {"Pd": -0.34, "Cu": 0.17, "Sb": 0.52}, "charges_of_unlike_sites_e": {"Cu1": 0.11, "Cu2": 0.19, "Cu3": 0.17}, "mean_basin_volumes_Å3": {"Pd": 15.9, "Cu": 11.7, "Sb": 16.7}}, "structure": {"cell": {"a": 4.55, "b": 5.397, "c": 6.134, "alpha": 76.42, "beta": 74.17, "gamma": 76.66}, "sites": [["Pd", "2i", 0.1911, 0.8032, 0.6072], ["Pd", "2i", 0.3855, 0.6112, 0.2021], ["Cu", "1a", 0, 0, 0], ["Cu", "2i", 0.2127, 0.2897, 0.5907], ["Cu", "2i", 0.4149, 0.085, 0.204], ["Sb", "1c", 0, 0.5, 0]], "relaxed_in": "r²SCAN", "starting_structure": "a calculated one from the Alexandria database"}, "ground_state": {"method": "r²SCAN", "program": "our DFT code", "energy_above_hull_meV_per_atom": 44, "magnetic_order": "none"}, "run_times": {"this_property": ["Our DFT code, r²SCAN single point with Bader charges (10 atoms, 616 k-points): 41 s on 16 vCPUs (AMD EPYC)."]}}